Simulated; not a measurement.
{"title": "Ligand's substitution by a radical, on β-Si₃N₄(0001) with 6.0 NH₂ and 6.0 NH per nm²: first SiH₂Cl₂ binds at N–H and loses Cl as HCl; and in this step the radical NH₂ replaces the grafted group's Cl, which leaves as a radical", "sort": "ligand's substitution by a radical", "process": "Steps of this sort occur in a plasma's half-cycle of atomic layer deposition. These molecules and this surface are one of many combinations that were calculated for comparison, and need not be a working process.", "equation": "N–SiH₂Cl* + NH₂ → N–SiH₂(NH₂)* + Cl", "notation": "A star marks what is bound to the surface. The atoms before a grafted atom count the surface's hydrogens that its ligands have taken, and it may be bonded to more.", "surface": "β-Si₃N₄(0001) with 6.0 NH₂ and 6.0 NH per nm², carrying the product of N–H* + SiH₂Cl₂ → N–SiH₂Cl* + HCl. Its Si atom is bonded to one NH of the face's own", "molecules": ["SiH₂Cl₂, dichlorosilane (DCS)", "NH₂, amino radical"], "series": [{"series": "on β-Si₃N₄(0001) with 6.0 NH₂ and 6.0 NH per nm²: first SiH₂L₂ binds at N–H and loses L as HL; and in this step the radical NH₂ replaces the grafted group's L, which leaves as a radical", "what_changes": "the ligand L", "here": "Cl"}, {"series": "on β-Si₃N₄(0001) with 6.0 NH₂ and 6.0 NH per nm²: first a precursor of Si binds at N–H and loses Cl as HCl; and in this step the radical NH₂ replaces the grafted group's Cl, which leaves as a radical", "what_changes": "the rest of the precursor", "here": "SiH₂Cl₂"}, {"series": "on β-Si₃N₄(0001) with 6.0 NH₂ and 6.0 NH per nm²: first SiH₂Cl₂ binds at N–H and loses Cl as HCl; and in this step the radical NH₂ replaces the grafted group's L, which leaves as a radical", "what_changes": "which ligand L reacts", "here": "Cl"}, {"series": "on β-Si₃N₄(0001) with 6.0 NH₂ and 6.0 NH per nm²: first SiH₂Cl₂ binds at N–H and loses Cl as HCl; and in this step the radical R replaces the grafted group's Cl, which leaves as a radical", "what_changes": "the radical R", "here": "NH₂"}], "method": {"slab": "The slab was cut from the bulk crystal, with five atomic planes. Its lowest layers are held at the bulk's places, and their cut bonds are capped with H. Its top was annealed with the learned potential PET-MAD-S 1.6, and r²SCAN+rVV10 then chose among several forms. The cell has r²SCAN+rVV10's own lattice constants. The crystal's own narrow channels run straight through the slab, to its held back. For this record DFT relaxed all but the 60 held atoms of the slab's 162 (Si₄₆N₆₉H₄₆Cl), in a periodic cell of 13.16 by 13.16 Å at 120° (1.50 nm²) that is 27.5 Å high. Any DFT that went into making the slab beforehand, as for its lattice constants, was done in our DFT code, another plane-wave PAW code.", "dft": "Plane-wave PAW DFT in VASP 6.6.1, with a cutoff of 500 eV, the Γ point alone, Gaussian smearing of 0.01 eV and a dipole correction. Each gas is one molecule in a box, at the same cutoff. The PAW datasets are VASP's Cl_h, H_GW, N_GW_new and Si, whose projectors are applied in real space on slabs. Structures were converged on r²SCAN+rVV10's own forces, to 0.03 eV/Å unless a doubt says otherwise, by our optimiser, in which a learned potential only chooses the next point. Each energy is then a single point from a fresh start, with its total moment held at a whole number. Where a closed shell on a slab had orbitals that polarise easily, or a narrow gap, a start with opposed moments was tried too, and a triplet if that won, if the gap was narrow or, in r²SCAN+rVV10, if one atom had filled and empty levels close together. A molecule with a small gap was tried at other total moments. Other methods began from r²SCAN+rVV10's moments, and on a slab kept an open shell's total. The lowest state is given, and that search can miss a lower one. The values in HSE06-D3(BJ), rev-vdW-DF2 and RPBE are such single points on r²SCAN+rVV10's structures, and not those methods' own minima or saddles. RPBE has no dispersion term, so can put a state that dispersion binds, as it does a large adsorbed molecule, far too high. The values on a finer k-mesh are single points on the same structures. Short launches in RPBE start each run, seed its spins, and print the charges of r²SCAN+rVV10's orbitals, which they then hold still. Their energies and forces, of which VASP can warn, aren't used.", "search": "Paths were searched with the potential PET-MAD (PET-MAD-S 1.6, learned from r²SCAN without spin), with D3(BJ) added. From 1 choice of reacting atoms it relaxed 160 poses with the bonds half made, tried to climb from 32 of them to saddles, and drove the bonds from 20 other starts, and found 20 paths, repeats included. One of the lowest paths was then tried in DFT. A path, or another reaction altogether, may exist.", "zero_point_terms": "They are harmonic, from the vibrations of 9 atoms at and around the reacting bonds, with all the others held. Each is for r²SCAN+rVV10's own states, and needn't suit a method whose value is between others. DFT's are from central differences of 0.03 Å, which soften the turning of an X–H, so that a free H₂'s or HF's reads up to about 200i cm⁻¹. "}, "known_errors": ["This sort of step hasn't been checked against measurements. Where 17 of our saddles' energies from the gas were set against experiments, mostly for small molecules on silicon and metals, r²SCAN+rVV10 was off by 0.38 eV on average (70% of their mean size), and too low in 16. On the same structures the error was 0.30 eV (55%) in rev-vdW-DF2, 0.28 eV (51%) in RPBE. These checks, and any counts of repeated searches, are from calculations in our DFT code, another code. On our DFT code's structures for 81 cases, VASP's barriers and energies differed from that code's by a mean 0.016 eV in r²SCAN+rVV10 (1.4% of their mean size), by 0.009 eV or less in HSE06-D3(BJ) and RPBE (under 1%), and by 0.031 eV in rev-vdW-DF2 (3%). In the 38 quickest of 64 cases that were repeated whole, r²SCAN+rVV10's values differed by a median 0.013 eV (1%). But three of those searches ended with another path or site, and had values up to fourfold, or 1.5 eV, apart.", "In 97 random steps of this kind, searched with one potential, a second search with twice the tries found a path more than 0.1 eV lower, or one with no barrier, in 16, where barriers averaged 0.9 eV. Three slower ones hadn't ended, and neither search can find a mechanism that wasn't among its routes.", "In our DFT code, a finer k-mesh moved barriers and reaction energies by under 0.01 eV on average (under 1%), and by 0.17 eV at most.", "Energies are electronic ones, extrapolated to no smearing, with no zero-point, thermal or entropy terms and no spin–orbit coupling. They hold for this slab and coverage, and the slab's size wasn't varied for this case."], "reacting_bonds": {"where_the_product's_search_began": "at the grafted Si", "bonds_to_form": ["Si159–N163"], "bonds_to_break": ["Si159–Cl162"]}, "outcome": "No path for this step was found, so the barrier is unknown. One search ended thus: “The path has a hump, at which no saddle was found.” The product is the lowest that a separate search with the potential found, relaxed by DFT.", "values": [{"quantity": "barrier", "definition": "No path was found.", "eV": null}, {"quantity": "reaction energy", "definition": "The energy of the products apart less that of the reactants apart. It's negative where the step releases energy.", "eV": {"r²SCAN+rVV10": 0.38, "HSE06-D3(BJ)": 0.33, "rev-vdW-DF2": 0.29, "RPBE": 0.39, "r²SCAN+rVV10 on a finer k-mesh": 0.38}, "agreement": "The slab's 3 methods with dispersion agree on the sign, and span 0.09 eV, or 24% of r²SCAN+rVV10's value. RPBE, without dispersion, has the same sign as r²SCAN+rVV10.", "zero_point_term_to_add_eV": {"r²SCAN+rVV10": 0.15}}], "notes": ["HSE06-D3(BJ)'s exact exchange is on VASP's coarser grid (PRECFOCK = Fast). "], "states": {"about": "All of these are r²SCAN+rVV10's, unless a key names another method. An atom's number is its place in the cell, and a bonded neighbour is any atom within about 1.3 times the sum of the covalent radii, which at a saddle can be a mere contact. Stiff vibrations are the harmonic ones above 1300 cm⁻¹, of the atoms around the reacting bonds alone. An atom's moment is that within its Voronoi cell. A slab's gap and edges are those of the whole thin slab at its k-points, surface states and underside included, so they aren't the material's own. Where a molecule has no bound empty level, its LUMO is a state of its box. The dipole is the whole cell's, and is positive where its positive end is on top. Bader's charges are from VASP's smooth valence density, in basins that critic2 found, and in tests lay up to 0.23 e from those of our DFT code (about 6% of Si's, and 10% of H's). ", "in_order": [{"state": "the surface before the step", "is": "a minimum", "lengths_Å": {"Si159–Cl162": 2.09}, "stiff_vibrations_per_cm": [2234, 2237, 3272], "bonded_neighbours_Å": {"Si159": "H160 1.48, H161 1.48, N134 1.69, Cl162 2.09", "Cl162": "Si159 2.09"}, "bader_charges_e": {"Si159": 2.81, "Cl162": -0.78}, "gap_eV": {"r²SCAN+rVV10": 3.98, "HSE06-D3(BJ)": 4.44}, "band_edges_from_the_vacuum_eV": {"r²SCAN+rVV10": {"highest_filled": -4.7, "lowest_empty": -0.72}, "HSE06-D3(BJ)": {"highest_filled": -5.32, "lowest_empty": -0.88}}, "dipole_e_Å": 0.37}, {"state": "the arriving gas", "is": "a molecule of NH₂", "stiff_vibrations_per_cm": [1527, 3339, 3430], "bonded_neighbours_Å": {"N163": "H164 1.03, H165 1.03"}, "bader_charges_e": {"N163": -0.76}, "moments_muB": {"molecule": 1.0, "N163": 0.86}, "homo_lumo_gap_eV": {"r²SCAN+rVV10": 3.94, "HSE06-D3(BJ)": 5.16}}, {"state": "the surface after the step", "is": "a minimum", "lengths_Å": {"Si159–N163": 1.73}, "stiff_vibrations_per_cm": [1573, 2148, 2181, 3361, 3483, 3581], "bonded_neighbours_Å": {"Si159": "H160 1.49, H161 1.49, N134 1.70, N163 1.73", "N163": "H164 1.01, H165 1.01, Si159 1.73"}, "bader_charges_e": {"Si159": 2.88, "N163": -1.66}, "gap_eV": {"r²SCAN+rVV10": 3.82, "HSE06-D3(BJ)": 4.24}, "band_edges_from_the_vacuum_eV": {"r²SCAN+rVV10": {"highest_filled": -4.4, "lowest_empty": -0.58}, "HSE06-D3(BJ)": {"highest_filled": -5.01, "lowest_empty": -0.77}}, "dipole_e_Å": 0.62}, {"state": "the leaving gas", "is": "an atom of Cl", "bonded_neighbours_Å": {"Cl162": "none"}, "bader_charges_e": {"Cl162": 0.0}, "moments_muB": {"molecule": 1.0, "Cl162": 1.0}}]}, "structures": {"about": "Positions in Å of the reacting groups and the atoms that hold them, with the vacuum along +z. The slab is periodic in its plane, so two bonded atoms may be printed a cell apart. The minima and saddles are r²SCAN+rVV10's.", "the surface before the step": "N134 2.00 8.90 14.40; Si159 2.11 9.35 16.02; H160 2.51 8.19 16.84; H161 3.04 10.49 16.23; Cl162 0.32 10.02 16.84", "the surface after the step": "N134 1.97 8.91 14.42; Si159 2.24 9.35 16.04; H160 1.53 10.59 16.46; H161 1.73 8.22 16.88; N163 3.91 9.70 16.31; H164 4.18 10.09 17.21; H165 4.58 8.98 16.05"}, "run_times": ["search for the lowest product with the learned potential PET-MAD and D3(BJ), 2 runs (164 to 165 atoms): 731 to 781 s each on 16 vCPUs (AMD EPYC).", "first guesses at the step's saddles with the learned potential PET-MAD and D3(BJ) (164 atoms): 1,188 s on 16 vCPUs (AMD EPYC).", "relaxations with a learned potential, and not DFT (162 atoms): 41 s on one shared H100.", "checks of the proposed structures with the learned potential PET-MAD and D3(BJ) (164 atoms): 56 s on 8 vCPUs (AMD EPYC).", "r²SCAN+rVV10 relaxation in VASP, with the learned potential PET-MAD choosing the steps, 9 runs (159 to 164 atoms): 303 to 1,328 s each on 32 vCPUs (AMD EPYC, Intel Xeon).", "r²SCAN+rVV10 single point in VASP, after a rough start in RPBE, 11 runs (159 to 164 atoms): 240 to 1,205 s each on 32 vCPUs (AMD EPYC, Intel Xeon).", "r²SCAN+rVV10 relaxation of a molecule in VASP, with the learned potential PET-MAD choosing the steps, 3 runs (1 to 5 atoms): 144 to 197 s each on 8 vCPUs (AMD EPYC, Intel Xeon).", "r²SCAN+rVV10 single point of a molecule in VASP, after a rough start in RPBE, 5 runs (1 to 5 atoms): 125 to 377 s each on 8 vCPUs (AMD EPYC, Intel Xeon).", "search for the step's paths with the learned potential PET-MAD and D3(BJ) (165 atoms): 2,562 s on 16 vCPUs (AMD EPYC).", "r²SCAN+rVV10 search for saddles and their ends in VASP, with the learned potential PET-MAD choosing the steps, 2 runs (165 atoms): 77,197 to 87,959 s each on 32 vCPUs (AMD EPYC).", "rev-vdW-DF2 single point of a molecule in VASP, after a rough start in RPBE, 2 runs (1 to 3 atoms): 164 to 167 s each on 8 vCPUs (AMD EPYC).", "RPBE single point of a molecule in VASP, after a rough start in RPBE, 2 runs (1 to 3 atoms): 65 to 84 s each on 8 vCPUs (AMD EPYC, Intel Xeon).", "HSE06-D3(BJ) single point of a molecule in VASP, after a rough start in RPBE, 2 runs (1 to 3 atoms): 76 to 87 s each on 8 vCPUs (AMD EPYC, Intel Xeon).", "rev-vdW-DF2 single point in VASP, after a rough start in RPBE, 2 runs (162 to 164 atoms): 228 to 257 s each on 16 vCPUs (AMD EPYC, Intel Xeon).", "RPBE single point in VASP, after a rough start in RPBE, 2 runs (162 to 164 atoms): 204 to 222 s each on 16 vCPUs (AMD EPYC).", "HSE06-D3(BJ) single point in VASP, after a rough start in RPBE, 2 runs (162 to 164 atoms): 453 to 503 s each on 32 vCPUs (AMD EPYC, Intel Xeon).", "r²SCAN+rVV10 force constants by finite differences in VASP, 2 runs (162 to 164 atoms): 5,529 to 6,415 s each on 32 vCPUs (Intel Xeon).", "r²SCAN+rVV10 force constants by finite differences in VASP, 2 runs (1 to 3 atoms): 604 to 2,277 s each on 8 vCPUs (AMD EPYC, Intel Xeon)."]}